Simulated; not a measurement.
{"formula": "Mn3Sb(PO4)4", "space_group": "Cm", "property": "Bader charges", "method": {"name": "r²SCAN+U (U = 1.7 eV on Mn), with Bader's analysis of the density", "program": "our DFT code", "known_error": "In our tests on over 100 crystals, our DFT code's and VASP's mean charges of an element differed by 0.01 e in the median, and by about 0.3 e at most, in perchlorates, where our DFT code's match a calculation with all the electrons."}, "notes": ["Sites are numbered by element in the order of the structure's list, and are given only where an element's atoms differ by 0.05 e or more.", "A Bader charge is not an oxidation state: in a salt it's usually smaller, and in an alloy it also counts how the atoms share the space.", "Our own script averages the atoms' charges, and gives any maximum of the density on a bond between two like atoms of a non-metal or metalloid to those atoms.", "The values leave out spin–orbit coupling.", "The remaining notes are on the crystal's structure and ground state.", "In our tests on oxides, the gap in r²SCAN with a U missed measured ones by 0.5 eV on average, and was about as often too wide as too narrow.", "r²SCAN+U can choose the wrong magnetic order, or give one to a crystal that really has none."], "caution": "The crystal's structure or ground state is in some doubt; see the notes after the results.", "structure": {"cell": {"a": 9.775, "b": 12.173, "c": 9.841, "beta": 92.11}, "sites": [["Mn", "2a", 0, 0, 0], ["Mn", "2a", 0.4921, 0, 0.0058], ["Mn", "4b", 0.0825, 0.2498, 0.4378], ["Mn", "4b", 0.2515, 0.2502, 0.933], ["Sb", "2a", 0.3164, 0, 0.5044], ["Sb", "2a", 0.8343, 0, 0.5156], ["P", "2a", 0.1081, 0, 0.2999], ["P", "2a", 0.2324, 0, 0.8183], ["P", "2a", 0.5983, 0, 0.3211], ["P", "2a", 0.7305, 0, 0.8231], ["P", "4b", 0.3481, 0.2379, 0.6374], ["P", "4b", 0.4955, 0.25, 0.1146], ["O", "2a", 0.1391, 0, 0.1509], ["O", "2a", 0.1958, 0, 0.6604], ["O", "2a", 0.3879, 0, 0.838], ["O", "2a", 0.444, 0, 0.3542], ["O", "2a", 0.6071, 0, 0.1684], ["O", "2a", 0.6906, 0, 0.6707], ["O", "2a", 0.8879, 0, 0.8372], ["O", "2a", 0.9577, 0, 0.3216], ["O", "4b", 0.1502, 0.25, 0.0907], ["O", "4b", 0.1752, 0.4024, 0.391], ["O", "4b", 0.1654, 0.1007, 0.8821], ["O", "4b", 0.1677, 0.3995, 0.8936], ["O", "4b", 0.1878, 0.0956, 0.3836], ["O", "4b", 0.1964, 0.2402, 0.6087], ["O", "4b", 0.378, 0.2467, 0.7898], ["O", "4b", 0.4144, 0.1271, 0.5795], ["O", "4b", 0.4259, 0.3238, 0.5563], ["O", "4b", 0.4213, 0.1504, 0.0445], ["O", "4b", 0.4243, 0.3507, 0.0461], ["O", "4b", 0.4736, 0.2483, 0.2658]], "relaxed_in": "r²SCAN+U (U = 1.7 eV on Mn)", "starting_structure": "a calculated one from the Materials Project"}, "values": {"mean_charges_e": {"Mn": 1.83, "Sb": 2.66, "P": 3.87, "O": -1.48}, "charges_of_unlike_sites_e": {"Mn1": 1.88, "Mn2": 1.9, "Mn3": 1.67, "Mn4": 1.93, "Sb1": 3.16, "Sb2": 2.15, "O1": -1.47, "O2": -1.44, "O3": -1.45, "O4": -1.47, "O5": -1.46, "O6": -1.48, "O7": -1.45, "O8": -1.52, "O9": -1.42, "O10": -1.5, "O11": -1.49, "O12": -1.48, "O13": -1.46, "O14": -1.54, "O15": -1.45, "O16": -1.44, "O17": -1.52, "O18": -1.47, "O19": -1.48, "O20": -1.51}, "mean_basin_volumes_Å3": {"Mn": 9.4, "Sb": 12.6, "P": 2.8, "O": 15.0}}, "ground_state": {"method": "r²SCAN+U", "program": "our DFT code", "energy_above_hull_meV_per_atom": 69, "magnetic_order": "antiferromagnetic", "kind_of_order_is_decided_in_this_method": false}, "notes_on_the_results": {"notes": ["The remaining notes are on the crystal's structure and ground state.", "The magnetic order is undecided, since the lowest states are too close to rank with confidence.", "The ground state's band edges weren't searched for again with spin–orbit coupling, so its gap with that may be too wide."]}, "run_times": {"this_property": ["Our DFT code, r²SCAN+U single point with Bader charges (96 atoms, 96 k-points, spin-polarised): 13 min on 32 vCPUs (AMD EPYC)."]}}